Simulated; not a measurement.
{"formula": "GaTe", "space_group": "P6_3/mmc", "property": "point defect", "of": {"defect": "Te vacancy"}, "method": {"name": "r²SCAN+rVV10 supercell at one k-point, searched from several starting structures in PBEsol, corrected for its size, and set against HSE06's band edges", "program": "VASP 6.6.1, with our DFT code for the band edges and the permittivity, and pydefect 0.10.1 for the correction", "known_error": "Seven anion vacancies' levels were 0.6 eV from measured ones on average; formation energies were 0.5 eV off for Schottky and Frenkel pairs, nearly all in halides, and a like calculation of neutral oxygen vacancies was 0.8 eV off."}, "notes": ["Charges from +2 to −2 were calculated, in a supercell of 56 atoms whose images lie 10.8 Å apart. There, at one mean-value k-point, away from Γ, VASP relaxed 15 defect structures with PBEsol, and then, with r²SCAN+rVV10, the best at each charge that the defect held. A relaxation stops, often at its first step in the second functional, once it is predicted to gain under 4 meV more in the first or 8 meV in the second, and that gain is counted. One that runs out of steps may have up to 50 meV left. The size correction (after Kumagai and Oba) uses a static permittivity of 7.1 to 11.5 by axis.", "The remaining notes are on the crystal's structure and ground state.", "Without spin–orbit coupling, a narrow gap in r²SCAN+rVV10 of a compound of Sb, Te, Hg or Tl can be too wide as well as too narrow."], "caution": "Some of these results are doubtful; see the notes after them.", "structure": {"cell": {"a": 4.068, "c": 16.986}, "sites": [["Ga", "4f", "1/3", "2/3", 0.1786], ["Te", "4f", "1/3", "2/3", 0.6044]], "relaxed_in": "r²SCAN+rVV10", "starting_structure": "a calculated one from the Materials Project"}, "values": {"host_band_gap_eV": 0.89, "stable_charges": [0, -1, -2], "transition_levels": [{"charges": "0/-1", "above_valence_band_eV": 0.44, "below_conduction_band_eV": 0.45}, {"charges": "-1/-2", "above_valence_band_eV": 0.69, "below_conduction_band_eV": 0.2}], "formation_energy_with_fermi_level_at_valence_band_top_eV": {"+2": 2.92, "0": 1.97, "-1": 2.41, "-2": 3.11}, "formation_energy_with_fermi_level_in_mid_gap_eV": 1.97, "growth_for_these_energies": {"favours_the_defect": "most", "chemical_potentials_from_elements_at_0_K_eV": {"Te": -0.82}, "in_equilibrium_with": ["elemental Ga"]}, "opposite_growth": {"chemical_potentials_from_elements_at_0_K_eV": {"Te": -0.27}, "in_equilibrium_with": ["solid Ga₇Te₁₀ from the Materials Project"], "adds_to_formation_energy_eV": 0.55}, "unpaired_electrons": {"0": 0, "-1": 1, "-2": 0}, "capture_of_a_carrier": {"charge_before": 0, "captures": "electron", "zero_phonon_line_eV": 0.45, "relaxation_energy_eV": 0.33, "mean_phonon_energy_meV": 12, "huang_rhys_factor": 28.7, "classical_barrier_to_nonradiative_capture_eV": 0.01, "emission_peak_if_radiative_eV": null, "emission_width_at_300_K_eV": null}}, "ground_state": {"method": "r²SCAN+rVV10", "program": "our DFT code", "energy_above_hull_meV_per_atom": 0, "magnetic_order": "none"}, "notes_on_the_results": {"notes": ["Aligned by the mean electrostatic potential, HSE06's valence-band top lies 0.16 eV below r²SCAN+rVV10's, and its conduction-band bottom 0.25 eV above r²SCAN+rVV10's, whose gap is 0.48 eV with the supercell's settings. These values leave out spin–orbit coupling, which narrows the ground state's gap by 0.09 eV. Unless it is said below, a deep level stays put while those edges move, so its depth changes by that edge's shift.", "No positive state was found to be stable in the gap (though the crossing (+2/0) lies only 0.47 eV inside the valence band).", "At a charge of 0, its 3 nearest Ga (at first 2.66 Å away) move about 0.4 Å inwards. At a charge of −1, with one unpaired electron and 42% of the atoms' spin on two Ga, its 3 nearest Ga (at first 2.66 Å away) move about 0.5 Å inwards. At a charge of −2, one Ga atom nearby moves 1.1 Å towards the site, and then has 3 Ga at 2.50 to 2.61 Å, while 2 other Ga atoms move 0.6 Å.", "At a charge of 0 the defect can capture an electron from the conduction-band bottom, which frees 0.45 eV. The atoms then move, by 5.4 amu^½ Å in mass-weighted distance, and give 0.33 eV to phonons, so the emission peaks at 0.12 eV. Of that relaxation, 0.04 eV is the correction for the cell's size, mostly for the ions' polarisation beyond it. The motion and its forces are only those within the cell. By the forces that set off that motion, the phonons' mean energy is 12 meV, and so the Huang–Rhys factor is 29. That makes the band 0.15 eV wide at half its height in the cold, and 0.31 eV at 300 K. The two states' parabolas cross 0.01 eV up, which is the classical barrier to capture without light. Any error in HSE06's gap passes into these energies. Stiff modes rule the phonons' mean energy, so the Huang–Rhys factor is a lower bound. By these energies so much of what the capture frees goes to phonons that it would hardly give light, so its peak and width are only for information. In our tests in GaN, this method's emission peaks were 0.15 to 0.9 eV too low.", "That near the conduction-band bottom, and at so high a charge, (−1/−2) may not lie in the gap at all, given the error of the correction for the cell's size.", "The level (−1/−2) lies inside r²SCAN's own conduction band, and would leave the gap if it moved with that edge to HSE06's. Only the nearest neighbours are listed, so longer bonds may be left out."]}, "run_times": {"this_property": ["Our DFT code, r²SCAN single point, 2 runs (8 atoms): 8 s (72 k-points) and 10 s (243 k-points) on 4 vCPUs (AMD EPYC).", "Our DFT code, r²SCAN single point with band energies, 4 runs (8 atoms): from 7 s (98 k-points, bands at 4 k-points) to 18 s (128 k-points, bands at 79 k-points) on 4 vCPUs (AMD EPYC), summing to 44 s.", "Our DFT code, HSE06 single point with band energies (8 atoms, 98 k-points, bands at 1 k-point): 41 s on 16 vCPUs (AMD EPYC).", "Our DFT code, r²SCAN DFPT Γ-point phonons, permittivity and Born charges with their ground state (8 atoms, 128 k-points, 432-point k-mesh for the density and further k-points of its own for the field's response): 47 s on 16 vCPUs (AMD EPYC).", "pydefect, finite-size charge corrections, 18 runs: 2 to 3 s each on 4 vCPUs, summing to 37 s.", "Its runs, timed or not, include those on the perfect crystal, and any on an element, but not those behind its hull of competing phases."]}}